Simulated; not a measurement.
{"formula": "YTi0.75Mn0.25O3", "space_group": "Pnma", "property": "random alloy", "of": {"alloy": "YTi1-xMnxO3", "x": 0.25}, "method": {"name": "r²SCAN+U (U = 1.4 eV on Ti and 1.7 eV on Mn) on a special quasirandom cell of 80 atoms, at 0 K and without the entropy of mixing; the gap is HSE06's without spin–orbit coupling, from that cell's highest filled level to its lowest empty one", "program": "The DFT code, and icet 4.0 for the arrangement", "known_error": "In our tests on 44 magnetic insulators of 3d metals, HSE06 missed the measured gap, mostly an edge of absorption, by 0.7 eV on average, and was usually too wide."}, "notes": ["The gap is that of one small arrangement, whose outermost levels may lie on a few atoms, so it can differ in a larger cell.", "In our tests two codes' mixing energies differed by up to 1.3 meV per atom, which here would be 0.03 eV in the interaction parameter.", "HSE06 can hold up the moments of an open d shell, and open a false gap in a compound that is really a metal, or make a real gap far too wide.", "r²SCAN+U can choose the wrong magnetic order for an end member, or give one to a crystal that really has none.", "The cell holds only 4 Mn atoms, so it is a rough stand-in for a random alloy.", "The distances are means over each shared site's 6 nearest atoms.", "The formation energy is relative to hcp Y (ferromagnetic in r²SCAN, unlike the real metal; the moments lower that metal by about 40 meV per Y atom), Ti's fitted energy, Mn's fitted energy and O₂'s fitted energy."], "caution": "Some of these results are doubtful; see the notes after them.", "structure": {"cell": {"a": 5.664, "b": 7.759, "c": 5.335}, "sites": [["Y", "4c", 0.0688, 0.25, 0.4806], [{"Ti": 0.75, "Mn": 0.25}, "4a", 0, 0, 0], ["O", "4c", 0.4501, 0.25, 0.6229], ["O", "8d", 0.1944, 0.5623, 0.6898]], "relaxed_in": "r²SCAN+U", "starting_structure": "one between the relaxed YTiO3 and YMnO3, both begun in the structure of YTiO3, which is a measured one from the Crystallography Open Database"}, "values": {"band_gap_eV": 1.67, "mixing_energy_meV_per_atom": -36.0, "interaction_parameter_eV_per_shared_site": -0.961, "formation_energy_eV_per_atom": -3.492, "net_spin_moment_μB_per_atom": 0.35, "mean_sizes_of_spin_moments_in_atomic_spheres_μB": {"Ti": 0.47, "Mn": 4.1}, "density_g_per_cm3": 5.28, "volume_Å3_per_atom": 11.72, "volume_above_vegards_law_percent": 1.4, "mean_nearest_neighbour_distances_Å": {"Ti–O": 2.03, "Mn–O": 2.15}}, "ground_state": {"method": "r²SCAN+U", "program": "dft", "energy_above_hull_meV_per_atom": 43}, "notes_on_the_results": {"notes": ["Among measured and predicted phases the hull is of Y2Ti2O7 (Fd-3m), Y2TiO5 (Pnma) and Mn, and lies 79 meV per atom below the end members in this structure, from which the mixing energy is taken.", "The cell's spins were started in the ferromagnetic order that was found for YMnO3, but any on Ti as they lie in YTiO3, with its ions' orbitals filled as in the end members. No other start was tried, so a lower state may exist, and a real alloy's spins may be disordered. The mixing energy is taken from each end member's own lowest state, which for YTiO3 is ferromagnetic.", "A U can give moments to a compound with one d electron that really has none, as it does the metal SrVO₃, and VO₂, whose ions really pair. An end member here has similarly small moments, so the alloy's values may share that doubt.", "The structure is the supercell's average, in YTiO3's symmetry, and the atoms lie up to 0.17 Å from its sites. A learned potential took the relaxation's first steps, and DFT finished it.", "The lowest calculated mixture of competing phases rests on the fitted energy of Mn, with which that metal's compounds are usually off by 0.1 eV for each of its atoms, and seldom by over 0.3. Alloys and other metal-rich compounds of Mn are left out in r²SCAN+U, and one of them might lower the mixture."]}, "run_times": {"this_property": ["r²SCAN+U single point, 13 runs (spin-polarised): from 8 s (20 atoms, 36 k-points) to 36 s (20 atoms, 180 k-points) on 16 vCPUs, summing to 4.3 min.", "r²SCAN+U single point, 18 runs: from 7 s (20 atoms, 24 k-points, spin-polarised, light settings) to 7.1 min (40 atoms, 100 k-points, spin-polarised) on 4 vCPUs, summing to 15 min.", "r²SCAN+U search for the lowest filling of the orbitals, 4 runs (20 atoms, 18 k-points, spin-polarised, light settings): 13 to 68 s each on 4 vCPUs (Intel Xeon), summing to 2.0 min.", "r²SCAN+U relaxation (20 atoms, 90 k-points, spin-polarised, 8 steps): 5 s on one H100 GPU.", "r²SCAN+U single point with band energies, 2 runs (20 atoms, 200 k-points, spin-polarised): 33 s (bands at 15 k-points) and 73 s (bands at 72 k-points) on 4 vCPUs.", "r²SCAN+U single point with band energies (20 atoms, 200 k-points, bands at 10 k-points, spin-polarised): 16 s on 16 vCPUs (Intel Xeon).", "The learned potential PET-OMat, first guess at the structure, which DFT may not use (20 atoms): 9 s on 4 vCPUs (AMD EPYC).", "r²SCAN+U single point, 8 runs (20 atoms, spin-polarised): from 13 s (24 k-points, light settings) to 58 s (96 k-points, light settings) on 4 vCPUs (Intel Xeon), summing to 5.2 min.", "r²SCAN+U single point, 24 runs (spin-polarised): from 10 s (20 atoms, 90 k-points, light settings) to 17 min (80 atoms, 48 k-points) on 16 vCPUs, summing to 31 min.", "r²SCAN+U relaxation, 5 runs (spin-polarised): from 33 s (20 atoms, 90 k-points, 6 steps) to 9.9 min (80 atoms, 3×3×3 k-mesh, 5 steps) on 16 vCPUs (Intel Xeon), summing to 14 min.", "r²SCAN+U single point with band energies, 5 runs (spin-polarised): from 19 s (20 atoms, 192 k-points, bands at 7 k-points) to 22 min (80 atoms, 48 k-points, bands at 119 k-points) on 16 vCPUs (Intel Xeon), summing to 40 min.", "The learned potential PET-OMat, relaxations of the shaken end members, with the choice of their supercell (80 atoms): 38 s on 4 vCPUs (AMD EPYC).", "icet and the learned potential PET-OMat, search for a special quasirandom structure, and its relaxation to start DFT from (80 atoms): 57 s on 4 vCPUs (AMD EPYC).", "r²SCAN+U relaxation, unconverged, 2 runs (80 atoms, 3×3×3 k-mesh, spin-polarised, 6 steps): 20 to 29 min each on 16 vCPUs (Intel Xeon).", "HSE06 single point with band energies (80 atoms, 8 k-points, bands at 1 k-point, spin-polarised): 7.0 min on 32 vCPUs (Intel Xeon).", "Together these used 43 vCPU-hours and 5 s of an H100.", "Its runs, timed or not, include those on its pure end members."]}}